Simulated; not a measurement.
{"formula": "Tl5Te3", "space_group": "I4/mcm", "property": "electric field gradients and quadrupole couplings", "method": {"name": "r²SCAN+rVV10", "program": "dft", "known_error": "In our tests on 74 crystals, 83 quadrupole couplings of various elements lay typically 10% from the measured ones, and within 25% four times in five, though small ones can be far off."}, "notes": ["The gradients are for atoms at rest. Vzz is the tensor's principal value of largest size. A site's number counts its element's sites in the structure's order.", "Spin–orbit coupling is left out, which can move the gradients at and beside Tl and Te. In our tests it moved some heavy elements' by next to nothing, and Bi's in Bi₂Se₃ by over half.", "We haven't compared a gradient at Tl1 and Tl2 with measurement, so the known error doesn't cover it."], "caution": "Some of these results are doubtful; see the notes after them.", "values": {"sites": {"Tl1": {"Vzz_1e21_V_per_m2": -14.3, "asymmetry": 0.0}, "Tl2": {"Vzz_1e21_V_per_m2": -10.8, "asymmetry": 0.07}, "Te1": {"Vzz_1e21_V_per_m2": 35.3, "asymmetry": 0.0, "Vzz_axis": "along c (towards a neighbouring Tl)"}, "Te2": {"Vzz_1e21_V_per_m2": -7.18, "asymmetry": 0.17, "Vzz_axis": "along c"}}}, "structure": {"cell": {"a": 8.961, "c": 12.635}, "sites": [["Tl", "4c", 0, 0, 0], ["Tl", "16l", 0.1477, 0.6477, 0.159], ["Te", "4a", 0, 0, 0.25], ["Te", "8h", 0.3414, 0.8414, 0]], "relaxed_in": "r²SCAN+rVV10", "starting_structure": "a measured one from the Crystallography Open Database"}, "ground_state": {"method": "r²SCAN+rVV10", "program": "dft", "energy_above_hull_meV_per_atom": 0, "magnetic_order": "none"}, "notes_on_the_results": {"notes": ["At Te1, a coarser mesh of k-points changes the gradient by 5%.", "At Te2, a coarser mesh of k-points changes the gradient by 8%.", "By Löwdin's projections, Te1's p orbital along the axis of Vzz holds 1.23 electrons, and the two across it 1.51 each on average; Te2's p orbital along the axis of Vzz holds 1.46 electrons, and the two across it 1.41 each on average. These counts move charge from anions to cations, so they compare only between sites with like neighbours, and to about 0.03 electron. In our tests such counts followed large changes of a gradient, but not always those of about 10%.", "At Tl1 and Tl2, a coarser mesh of k-points may change the gradient by up to a quarter, or by 0.04 × 10²¹ V/m² where it is small."]}, "run_times": {"this_property": ["r²SCAN+rVV10 single point with electric field gradients, 2 runs (16 atoms): 15 s (192 k-points) and 18 s (7×7×7 k-mesh) on 16 vCPUs (AMD EPYC).", "r²SCAN+rVV10 single point (16 atoms, 200 k-points): 93 s on 16 vCPUs (AMD EPYC).", "Together these used 34 vCPU-minutes."]}}